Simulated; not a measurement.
{"formula": "K2S3", "space_group": "Cmc2_1", "property": "surface energy and band edges", "of": {"face": "(0 1 0)", "termination": "K, with K at 0.28 Å and 2 S at 0.81 Å beneath it as cut"}, "method": {"name": "r²SCAN+rVV10 on a slab, with HSE06 for the band edges that are marked so", "program": "dft", "known_error": "In our tests on ten faces, ionisation energies were on average 0.4 eV off in HSE06 and 0.8 in r²SCAN, and up to 1.1 and 1.7 too low (MgO), and seven faces' affinities 0.3 and 0.4 eV off on average, and up to 0.9 and 1.2; the surface energy is untested."}, "notes": ["The band edges are the crystal's own, and leave out the face's states in the gap.", "The cut breaks 22.6 K–S (3.08 to 3.92 Å) bonds per nm², for the two new faces together.", "The slab is bare and stoichiometric. A learned potential (PET-OMat) chose its cut and starting positions, from which r²SCAN+rVV10 relaxed it, with its middle held. A reconstruction may have been missed.", "The remaining notes are on the crystal's structure and ground state.", "The gap in r²SCAN+rVV10 is typically 20 to 30% too narrow, by our tests."], "caution": "The crystal's structure or ground state is in some doubt; see the notes after the results.", "values": {"surface_energy_J_per_m2": 0.4, "ionisation_energy_eV": 3.23, "electron_affinity_eV": 1.67, "ionisation_energy_hse06_eV": 3.68, "electron_affinity_hse06_eV": 1.32, "gap_at_face_eV": 1.28, "filled_surface_states_above_valence_top_eV": 0.28, "tensile_surface_stress_averaged_over_directions_N_per_m": 0.1, "outer_atoms_move_out_from_slab_middle_A": {"K": -0.19}}, "structure": {"cell": {"a": 7.263, "b": 9.904, "c": 7.325}, "sites": [["K", "4a", 0, 0.077, 0], ["K", "4a", 0, 0.395, 0.2266], ["S", "4a", 0, 0.2956, 0.6811], ["S", "8b", 0.2298, 0.341, 0.8424]], "relaxed_in": "r²SCAN+rVV10", "starting_structure": "a measured one from the Crystallography Open Database", "slab": {"atoms": 50, "thickness_A": 24.8, "surface_cell": {"a": 7.26, "b": 7.33, "gamma": 90.0}}}, "ground_state": {"method": "r²SCAN+rVV10", "program": "dft", "energy_above_hull_meV_per_atom": 0, "magnetic_order": "none"}, "notes_on_the_results": {"notes": ["Another cut of this face gives 0.41 J/m².", "The remaining notes are on the crystal's structure and ground state.", "Learned potentials relaxed some other structures of this formula and put them higher, and DFT didn't calculate them, so one may still be lower."]}, "run_times": {"this_property": ["The learned potential PET-OMat, first guess at the structure, which DFT may not use (10 atoms): 9 s on 4 vCPUs (AMD EPYC).", "The learned potential PET-OMat, screening and relaxations of candidate slabs, 5 runs (at most 128 atoms): from 48 s (1 face) to 5.2 min (13 faces) on 16 vCPUs (AMD EPYC), summing to 11 min.", "r²SCAN+rVV10 single point, 12 runs: from 9 s (40 atoms, 12 k-points, cell with vacuum) to 4.3 min (60 atoms, 36 k-points, cell with vacuum) on 16 vCPUs, summing to 13 min.", "r²SCAN+rVV10 single point, 10 runs: from 15 s (10 atoms, 72 k-points) to 59 s (30 atoms, 9 k-points, cell with vacuum) on 4 vCPUs (Intel Xeon), summing to 5.1 min.", "r²SCAN+rVV10 relaxation in a fixed cell, 6 runs (9 k-points, cell with vacuum): from 11 s (30 atoms, 6 steps) to 41 s (30 atoms, 5 steps) on 16 vCPUs, summing to 2.5 min.", "r²SCAN+rVV10 single point with band energies, 3 runs (bands at 16 k-points, cell with vacuum): from 63 s (50 atoms, 9 k-points) to 82 s (40 atoms, 12 k-points) on 16 vCPUs (Intel Xeon), summing to 3.7 min.", "r²SCAN+rVV10 single point with band energies, 2 runs (10 atoms, bands at 1 k-point): 10 s (48 k-points) and 15 s (32 k-points) on 4 vCPUs (Intel Xeon).", "HSE06 single point with band energies (10 atoms, 48 k-points, bands at 2 k-points): 23 s on 16 vCPUs (Intel Xeon).", "HSE06 single point, 3 runs (30 atoms, 4 k-points, cell with vacuum): 16 to 31 s each on 16 vCPUs, summing to 78 s.", "Together these used 9.0 vCPU-hours.", "These runs were for 7 cuts of its faces together."]}}